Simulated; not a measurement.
{"formula": "C10H8N2O2", "space_group": "Pc", "property": "band gap", "method": {"name": "HSE06, without phonons or spin–orbit coupling, but for the values that name the coupling", "program": "dft", "known_error": "In our tests on crystals of molecules or rare-gas atoms, HSE06's gap was 2 to 4.6 eV narrower than our G₀W₀'s and 3.8 narrower than one measured band gap, though 0.3 above one edge of absorption."}, "notes": ["Coordinates of k are in the reciprocal axes of the conventional cell."], "structure": {"cell": {"a": 3.896, "b": 6.602, "c": 15.661, "beta": 101.76}, "sites": [["C", "2a", 0, 0.0482, 0], ["C", "2a", 0.0077, 0.0429, 0.4201], ["C", "2a", 0.1304, 0.0681, 0.8497], ["C", "2a", 0.4437, 0.4021, 0.1919], ["C", "2a", 0.5456, 0.2777, 0.6857], ["C", "2a", 0.5745, 0.432, 0.1185], ["C", "2a", 0.7712, 0.2578, 0.5498], ["C", "2a", 0.7802, 0.3514, 0.4704], ["C", "2a", 0.8873, 0.0584, 0.5652], ["C", "2a", 0.9013, 0.2441, 0.4065], ["H", "2a", 0.0876, 0.2033, 0.0111], ["H", "2a", 0.2936, 0.3268, 0.8154], ["H", "2a", 0.3613, 0.2633, 0.2181], ["H", "2a", 0.5584, 0.1181, 0.6996], ["H", "2a", 0.631, 0.3284, 0.0702], ["H", "2a", 0.6858, 0.5047, 0.4571], ["H", "2a", 0.8963, 0.0111, 0.1282], ["H", "2a", 0.9105, 0.3156, 0.3447], ["O", "2a", 0.1455, 0.012, 0.28], ["O", "2a", 0.2179, 0.2588, 0.8684], ["N", "2a", 0.4261, 0.4147, 0.7331], ["N", "2a", 0.6412, 0.3627, 0.615]], "relaxed_in": "r²SCAN+rVV10", "starting_structure": "a measured one from the Crystallography Open Database"}, "values": {"band_gap_eV": 4.07, "gap_type": "direct", "valence_top_at": "zone-boundary point k = (0, 0.5, 0)", "conduction_bottom_at": "zone-boundary point k = (0, 0.5, 0)", "least_direct_gap_eV": 4.07, "band_gap_with_spin_orbit_eV": 4.07}, "ground_state": {"method": "r²SCAN+rVV10", "program": "dft", "energy_above_hull_meV_per_atom": 205, "band_gap_eV": 3.29, "magnetic_order": "none"}, "notes_on_the_results": {"notes": ["The valence bands are as high at the zone-boundary point k = (0.5, 0.5, 0), to within 0.01 eV.", "Spin–orbit coupling doesn't change the gap in r²SCAN on this structure, and so is taken not to change HSE06's.", "The remaining notes are on the crystal's structure and ground state.", "Its volume ends 7% smaller than in the measured structure from which it began. The calculation leaves out thermal and zero-point expansion."]}, "run_times": {"this_property": ["HSE06 single point with band energies (44 atoms, 18 k-points, bands at 8 k-points): 42 s on 16 vCPUs (Intel Xeon).", "r²SCAN single point (44 atoms, 24 k-points): 20 s on 4 vCPUs (Intel Xeon).", "r²SCAN single point (44 atoms, 96 k-points): 17 s on 16 vCPUs (Intel Xeon).", "r²SCAN single point with band energies, 3 runs (44 atoms, 24 k-points): from 13 s (bands at 9 k-points) to 37 s (bands at 71 k-points) on 16 vCPUs (Intel Xeon), summing to 80 s.", "r²SCAN+SOC single point with band energies (44 atoms, 24 k-points, with a search for the band edges over many further k-points): 3.5 min on 16 vCPUs (Intel Xeon).", "Together these used 94 vCPU-minutes.", "Of these, the runs added for a study of the band edges with spin–orbit coupling (methods run: r²SCAN, r²SCAN+SOC) used 83 vCPU-minutes.", "A calculation may also rest on runs that weren't added for it."]}}